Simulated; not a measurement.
{"formula": "NH6PO4", "space_group": "I-42d", "property": "orbital make-up of the electronic states", "method": {"name": "r²SCAN, with Löwdin's projections of the states", "program": "our DFT code", "known_error": "In our tests on 61 crystals, our DFT code and VASP agreed within 0.05 eV on a centre and 1 point on a share nine times in ten, but another choice of orbitals often changes a share by 10 to 60% of itself, and typically moves a centre by 0.1 eV, or by 0.3 for an early metal's d and 0.7 for a metal's p."}, "notes": ["Our DFT code projects the states on free atoms' orbitals, made orthogonal by Löwdin's method, and our own script averages over energy, so counts and shares are approximate.", "A shell's centre is the mean energy of the middle 80% of its filled states, over all its element's atoms, and its marks are the means around their 10% and 90% points. Its count includes its share of the bonds, so a formally empty shell has one too.", "What a shell has below the lowest energy that is counted, as in the 2s bands of N, O and F, is left out, so its count can be short.", "Energies are from the valence-band top, and states are counted down to −12 eV. A shell may have gaps between its marks, so its centre is a mean and needn't be a level. Weight in a distant band can pull a mark far out, and the centre too.", "The shares of the highest filled and the lowest empty state are means over any states that are degenerate with them. Those within 0.3 eV can differ, since a flatter band nearby can outweigh that state.", "The remaining notes are on the crystal's structure and ground state.", "The gap in r²SCAN is typically 20 to 30% too narrow, by our tests."], "caution": "Some of these results are doubtful; see the notes after them.", "values": {"filled_shells": {"N 2p": {"electrons_per_atom": 4.2, "centre_eV": -6.47, "lower_mark_eV": -6.8, "upper_mark_eV": -4.2}, "H 1s": {"electrons_per_atom": 0.4, "centre_eV": -6.71, "lower_mark_eV": -7.9, "upper_mark_eV": -5.4}, "P 3p": {"electrons_per_atom": 1.1, "centre_eV": -4.73, "lower_mark_eV": -7.2, "upper_mark_eV": -2.3}, "O 2p": {"electrons_per_atom": 5.0, "centre_eV": -2.43, "lower_mark_eV": -6.9, "upper_mark_eV": -0.2}}, "shares_within_0.3_eV_of_the_valence_band_top_percent": {"O 2p": 98, "N 2p": 1, "the rest": 1}, "shares_within_0.3_eV_of_the_conduction_band_bottom_percent": {"H 1s": 49, "O 2p": 2, "the rest": 49}, "shares_of_the_highest_filled_state_percent": {"O 2p": 98, "N 2p": 1, "the rest": 1}, "shares_of_the_lowest_empty_state_percent": {"H 1s": 50, "O 2p": 1, "the rest": 50}}, "structure": {"cell": {"a": 7.371, "c": 7.633}, "sites": [["N", "4a", 0, 0, 0], ["H", "8d", 0.3551, 0.25, 0.125], ["H", "16e", 0.0185, 0.6136, 0.3264], ["P", "4b", 0, 0, 0.5], ["O", "16e", 0.0881, 0.6493, 0.8632]], "relaxed_in": "r²SCAN", "starting_structure": "a calculated one from the Materials Project"}, "ground_state": {"method": "r²SCAN", "program": "our DFT code", "energy_above_hull_meV_per_atom": 6, "magnetic_order": "none"}, "notes_on_the_results": {"notes": ["The rest of the states lies in shells that aren't named, such as most elements' outer s, or in no orbital, as between the atoms. At the conduction-band bottom it is so large that the named shells are a poor description.", "The remaining notes are on the crystal's structure and ground state.", "The crystal lies 6 meV per atom above another structure of this formula, one from the Materials Project in space group Fdd2, made of separate H₂PO₄ and NH₄ groups."]}, "run_times": {"this_property": ["Our DFT code, r²SCAN single point with density of states (24 atoms, 5×5×5 k-mesh, 11×11×11 k-mesh for the density of states): 17 s on 16 vCPUs (AMD EPYC)."]}}